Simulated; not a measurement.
{"formula": "Ni2Fe3Ti(PO4)6", "space_group": "R3", "property": "orbital make-up of the electronic states", "method": {"name": "r²SCAN+U (U = 2.4 eV on Ni, 2.5 eV on Fe and 1.4 eV on Ti), with Löwdin's projections of the states", "program": "our DFT code", "known_error": "In our tests on eleven compounds of Cr to Ni, VASP's U, which acts on other orbitals than our DFT code's, gave the d states 1 to 9 points more of the valence edge, in one made the lowest empty state another band's, and moved the d states' centre up by up to 0.4 eV and the anion's p down by up to 0.6 in the five where those were compared, while another choice of orbitals often changes a share by 10 to 60% of itself."}, "notes": ["Our DFT code projects the states on free atoms' orbitals, made orthogonal by Löwdin's method, and our own script averages over energy, so counts and shares are approximate.", "A shell's centre is the mean energy of the middle 80% of its filled states, over all its element's atoms, and its marks are the means around their 10% and 90% points. Its count includes its share of the bonds, so a formally empty shell has one too.", "What a shell has below the lowest energy that is counted, as in the 2s bands of N, O and F, is left out, so its count can be short.", "Energies are from the Fermi level, and states are counted down to −12 eV. A shell may have gaps between its marks, so its centre is a mean and needn't be a level. Weight in a distant band can pull a mark far out, and the centre too.", "The U lowers the filled states of the shell that it acts on and raises the empty ones, so these figures depend on its size.", "Densities of states are of both spins, and are converged to about 5%, except beside narrow peaks and in dips. Those at the Fermi level are averaged over about 0.1 eV, so beside a steep edge they take in its tail.", "The rest of the states lies in shells that aren't named, such as most elements' outer s, or in no orbital, as between the atoms. Most metals' empty p shells aren't projected on, so their neighbours' counts and shares take in part of that weight.", "The remaining notes are on the crystal's structure and ground state.", "r²SCAN+U can choose the wrong magnetic order, or give one to a crystal that really has none."], "caution": "The crystal's structure or ground state is in some doubt; see the notes after the results.", "structure": {"cell": {"a": 8.542, "c": 20.381}, "sites": [["Ni", "3a", 0, 0, -0.0001], ["Ni", "3a", 0, 0, 0.5002], ["Fe", "3a", 0, 0, 0.1434], ["Fe", "3a", 0, 0, 0.6435], ["Fe", "3a", 0, 0, 0.8562], ["Ti", "3a", 0, 0, 0.3555], ["P", "9b", 0, 0.7035, 0.2487], ["P", "9b", 0.0006, 0.2962, 0.7496], ["O", "9b", 0.0054, 0.2003, 0.8113], ["O", "9b", 0.014, 0.179, 0.4235], ["O", "9b", 0.013, 0.8176, 0.3092], ["O", "9b", 0.0192, 0.8353, 0.9269], ["O", "9b", 0.139, 0.4668, 0.3545], ["O", "9b", 0.1412, 0.6768, 0.8539], ["O", "9b", 0.1675, 0.4868, 0.7406], ["O", "9b", 0.168, 0.6827, 0.2404]], "relaxed_in": "r²SCAN+U (U = 2.4 eV on Ni, 2.5 eV on Fe and 1.4 eV on Ti)", "starting_structure": "a calculated one from the Materials Project"}, "values": {"filled_shells": {"Ni 3d": {"electrons_per_atom": 8.2, "centre_eV": -2.84, "lower_mark_eV": -5.4, "upper_mark_eV": -1.4}, "Fe 3d": {"electrons_per_atom": 5.6, "centre_eV": -5.72, "lower_mark_eV": -7.8, "upper_mark_eV": -1.9}, "Ti 3d": {"electrons_per_atom": 1.9, "centre_eV": -4.13, "lower_mark_eV": -7.4, "upper_mark_eV": -1.2}, "P 3p": {"electrons_per_atom": 1.0, "centre_eV": -5.22, "lower_mark_eV": -7.1, "upper_mark_eV": -2.4}, "O 2p": {"electrons_per_atom": 5.1, "centre_eV": -3.03, "lower_mark_eV": -7.0, "upper_mark_eV": -0.6}}, "states_at_the_fermi_level_per_eV_per_atom": 0.26, "mean_states_per_eV_per_atom_in_ranges_from_the_fermi_level": {"−1.5 to 0 eV": 0.72, "−0.3 to 0 eV": 0.44, "0 to 0.3 eV": 0.092, "0 to 1.5 eV": 0.018}, "shares_at_the_fermi_level_percent": {"O 2p": 88, "Fe 3d": 8, "Ni 3d": 2, "the rest": 2}, "states_at_the_fermi_level_per_eV_per_atom_of_its_element": {"Ni 3d": 0.07, "Fe 3d": 0.24, "Ti 3d": 0.013, "P 3p": 0.004, "O 2p": 0.34}}, "ground_state": {"method": "r²SCAN+U", "program": "our DFT code", "energy_above_hull_meV_per_atom": 40, "magnetic_order": "ferromagnetic", "kind_of_order_is_decided_in_this_method": false}, "notes_on_the_results": {"notes": ["Within 1.5 eV of the Fermi level the density of states, per eV and atom and averaged over about 0.1 eV, is highest (1.19) at −0.55 eV. It stays above half of that from −0.93 to −0.28 eV. Within 1.5 eV of the Fermi level it is lowest (0.000) at +1.40 eV.", "The remaining notes are on the crystal's structure and ground state.", "The magnetic order is undecided, since the lowest states are too close to rank with confidence.", "The electrons with a U may settle in several states, and this is the lowest that a search found in this cell.", "The ground state's Fermi level lies about 0.1 eV below a gap of about 2.6 eV, with 1 hole between them for every 36 atoms. A functional without exact exchange, or a high symmetry, can spread out a carrier that the real crystal traps.", "The crystal comes out as a metal with its U, which suits insulators: a U favours moments, and an order of charges or orbitals that would open a gap can be missed."]}, "run_times": {"this_property": ["Our DFT code, r²SCAN+U single point with density of states (36 atoms, 5×5×5 k-mesh, 10×10×10 k-mesh for the density of states, spin-polarised): 15 min on 16 vCPUs (AMD EPYC)."]}}